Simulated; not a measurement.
{"formula": "LaSb2", "space_group": "Cmce", "property": "Seebeck coefficient against doping and temperature", "of": {"carriers": "electrons"}, "method": {"name": "Boltzmann equation at a constant relaxation time, on HSE06's bands with spin–orbit coupling, as our own script fitted them to its levels and r²SCAN's", "program": "The DFT code and BoltzTraP2 26.3.1", "known_error": "In our tests on five undoped semimetals at 300 K, it had the wrong sign in two, and missed the measured coefficients by 8 to 79 μV/K, while it gave another, Fe₂VAl, a false gap of about 1 eV. In later tests with the DFT code on ScAs and WSi₂, whose bands overlap by over 1 eV, it had the right signs, and missed their small coefficients by up to 7 μV/K. Our only test on a doped crystal whose bands overlap by over 0.1 eV in r²SCAN was Cu₃SbSe₄, which is really a semiconductor, and there it missed measured coefficients by up to 370 μV/K."}, "notes": ["BoltzTraP2 interpolated the bands from 691 k-points that symmetry leaves distinct, and misses further points near the edges by about 17 meV.", "Each mass is that of one parabolic band with as many electrons and the same conductivity or Seebeck coefficient. Those are of the electrons alone, and count the undoped crystal's own among them.", "While one sign of carrier conducts, the coefficient depends on how the relaxation time changes with energy, and not on its length. The second set of values has scattering in proportion to the density of states, which in doped crystals missed measurements by more, nearly always falling short, and sometimes had the wrong sign. Among undoped semimetals it had the measured sign in CoSi, NbP, NbAs, TaAs and ScAs, but on r²SCAN's bands not in Fe₂VAl.", "Doping only moves the Fermi level in the static crystal's bands, which is crude at 10²¹ per cm³. Phonon drag and polarons are left out, and whether the crystal can be so doped or so heated isn't calculated."], "caution": "Some of these results are doubtful; see the notes after them.", "values": {"seebeck_coefficient_microvolt_per_K": null}, "structure": {"cell": {"a": 6.328, "b": 6.208, "c": 18.738}, "sites": [["La", "8f", 0, 0.1346, 0.1099], ["Sb", "8e", 0.25, 0.3696, 0.25], ["Sb", "8f", 0, 0.1295, 0.4383]], "relaxed_in": "r²SCAN+rVV10", "starting_structure": "a calculated one from the Materials Project"}, "ground_state": {"method": "r²SCAN+rVV10", "program": "dft", "energy_above_hull_meV_per_atom": 0, "magnetic_order": "none"}, "notes_on_the_results": {"notes": ["The interpolation misses further points near the edges by about 17 meV, which is more than our check allows. So the figures are only a guide, and aren't counted as this crystal's values.", "The bands are r²SCAN's, corrected by a fit to HSE06's own levels at 48 k-points. Near the edges the fit misses a point that is left out of it by about 13 meV, on average.", "The bands have an overlap of 0.54 eV, against an overlap of 0.46 eV in r²SCAN with spin–orbit coupling. A narrow gap or an overlap can change much with the method, and these results with it. HSE06 places f bands only roughly, so these results would be unreliable if the narrow f bands of La lay near a band edge, which this calculation doesn't tell.", "Within 0.3 eV of their bottom, the conduction bands have minima at the zone-boundary point k = (0.5, 0.5, 0.5) (2 valleys), at a point near k = (0.45, 0.48, 0) (4 valleys, 0.03 eV higher), at the zone-boundary point k = (0.5, 0.5, 0.5) (2 valleys, 0.06 eV higher) and at a point near k = (0.43, 0.24, 0.04) (4 valleys, 0.10 eV higher). Here k is in the reciprocal axes of the conventional cell. Valleys with a barrier of under 15 meV between them count as one.", "If the real crystal has a gap, even HSE06 may leave it too narrow or closed, since the structure was relaxed without one, which can move the bonds that set it.", "The undoped crystal's own electrons and holes change the coefficient by 10 μV/K or more up to 10²¹ per cm³ at 300 K, up to 10²¹ at 600 K and up to 10²¹ at 900 K, and the second set's often at heavier doping and lower temperature too. Those values hang on the overlap, and on giving electrons and holes the same relaxation time.", "The undoped values hang on the overlap, and the coefficient above all on the assumption that electrons and holes have the same relaxation time.", "The values without an axis are for grains of all orientations side by side. It can conduct under 5% as well along c as it does at best, so the coefficient there is of little use, and a few carriers of the other sign can set it.", "The highest power factor is sought among the dopings of 10¹⁷ to 10²¹ per cm³ that give the coefficient the carriers' own sign, and leave the Fermi level within 0.5 eV of the overlap. At 300 K it is still rising at one of those limits. At 300, 600 and 900 K its coefficient is under 100 μV/K in size, so the carriers' own conduction of heat would leave a poor thermoelectric."]}, "run_times": {"this_property": ["r²SCAN single point (12 atoms, 24 k-points): 11 s on 4 vCPUs (AMD EPYC).", "r²SCAN single point (12 atoms, 256 k-points): 13 s on 16 vCPUs (AMD EPYC).", "r²SCAN single point with band energies, 4 runs (12 atoms, 196 k-points): from 13 s (bands at 22 k-points) to 36 s (bands at 400 k-points) on 16 vCPUs (AMD EPYC), summing to 89 s.", "r²SCAN+SOC single point with band energies, 11 runs (12 atoms, 196 k-points): from 48 s (bands at 17 k-points) to 2.0 min (bands at 89 k-points) on 16 vCPUs (AMD EPYC), summing to 17 min.", "Gaussian-process model of a hybrid's correction to the bands, 4 runs: 2 to 3 s each on 4 vCPUs (AMD EPYC), summing to 10 s.", "HSE06+SOC single point with band energies, 4 runs (12 atoms, 15 k-points, light settings): from 17 min (bands at 9 k-points) to 21 min (bands at 12 k-points) on 32 vCPUs (AMD EPYC), summing to 76 min.", "BoltzTraP2, band interpolation and Boltzmann transport (12 atoms, 16 bands, 691 irreducible k-points): 14 s on 4 vCPUs (AMD EPYC).", "BoltzTraP2, band interpolation and search for valleys (12 atoms, 16 bands, 691 irreducible k-points): 11 s on 4 vCPUs (AMD EPYC).", "Together these used 45 vCPU-hours."]}}